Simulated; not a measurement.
{"formula": "La2Cr2C2N", "space_group": "C2/m", "property": "magnetocrystalline anisotropy and orbital moments", "method": {"name": "r²SCAN with spin–orbit coupling, in the projected form, by second variation, summed by tetrahedra", "program": "dft", "known_error": "On 20 ferromagnetic metals in our tests, given their measured structures and orders, it had the measured easy direction for 16 and the anisotropy constant within a factor of two for 10, but another order can reverse its sign. r²SCAN has no unique form for spins that can tilt. On 60 random magnets with small cells, in the DFT code but with smearing, older PAW data and coarser k-meshes, the spin–orbit part in its multicollinear form, which we trust less, differed from the projected form's by a median of 21%, and had the other sign for 6. In the projected form, second variation came within 10% of self-consistent runs for 56 of the 58 of those that had both."}, "notes": ["In the calculated order, spins are opposed in all of the Cr–Cr pairs at 2.53 Å and in none at 3.43 Å. The real crystal's pattern can be another.", "The anisotropy is for 0 K, and includes the dipolar energy. We haven't tested the orbital moments against measurements.", "The remaining notes are on the crystal's structure and ground state.", "r²SCAN can give a metal moments that are too large, or that the real one lacks, and can choose the wrong order.", "r²SCAN puts the magnetic metals Cr, Fe and Co too low in energy beside many of their compounds, so this crystal's energy above the hull may be too high."], "values": {"anisotropy_constant_MJ_per_m3": 0.022, "anisotropy_energy_meV_per_magnetic_atom": 0.007, "easy_axis": "[0.73 0 1]", "hard_axis": "[−0.38 0 1]", "direction_is_clear_of_the_k_point_error": true, "orbital_moments_μB": {"spins along [0.73 0 1]": {"La": -0.002, "Cr": -0.012}, "spins along b": {"La": 0.0, "Cr": -0.022}}}, "structure": {"cell": {"a": 10.563, "b": 3.429, "c": 6.615, "beta": 122.31}, "sites": [["La", "4i", 0.4277, 0, 0.6657], ["Cr", "4i", 0.1975, 0, 0.0771], ["C", "4i", 0.1992, 0, 0.7672], ["N", "2a", 0, 0, 0]], "relaxed_in": "r²SCAN", "starting_structure": "a calculated one from the Alexandria database"}, "ground_state": {"method": "r²SCAN", "program": "dft", "energy_above_hull_meV_per_atom": 99, "magnetic_order": "antiferromagnetic"}, "notes_on_the_results": {"notes": ["Spin–orbit coupling is added to the collinear state by second variation. In r²SCAN the spin moments within atomic spheres are Cr ±1.08, C ±0.07 μB.", "The easiest direction is [0.73 0 1]. Spins along b cost 0.0070 meV per magnetic atom more, and along [−0.38 0 1], the hardest, 0.1081. The barrier between the first two is K = 0.0223 MJ/m³, to within about 0.0050 from the k-points and how they are summed.", "In meV per magnetic atom, the energy along b less that along [0.73 0 1] is made of +0.0079 from spin–orbit coupling in second variation with smearing, −0.0025 from removing the smearing and +0.0017 from the dipolar fields between the atoms (without a sample's shape). Half the change in each element's spin–orbit energy is La +0.0023, Cr +0.0040, C +0.0005, N +0.0010. That splits what two elements cause together equally between them, and would add up to the first part if second order were exact.", "Orbital moments are means over a site's atoms, projected on orthogonalised (Löwdin) atomic orbitals, in second variation, and positive where parallel to the atom's spin.", "The dipolar part is summed over the spin density of the run without spin–orbit coupling. It leaves out each atom's field on itself, taking an atom to be all the points that lie nearest to it. With touching spheres as the atoms, it would be +0.0030 meV per magnetic atom, in place of +0.0017.", "In its projected form, r²SCAN sees the spin density only along the direction that is being tested, so a tilt of the spins away from that direction has no exchange field.", "The finest k-mesh has 1,800 points. The directions' energies are summed on it by tetrahedra, which have no smearing but converge more slowly with the k-mesh. The density, the spin and orbital moments and the elements' shares have a Gaussian smearing of 0.1 eV. The PAW data and the cutoff, of 561 eV, are the defaults of the DFT code."]}, "run_times": {"this_property": ["r²SCAN single point (14 atoms, 225 k-points, spin-polarised): 48 s on 8 vCPUs (Intel Xeon).", "NumPy and SciPy, dipolar sum over the spin density: 7 s on 8 vCPUs (Intel Xeon).", "r²SCAN single point with force-theorem magnetic anisotropy, continued from the converged state (14 atoms, 225 k-points, 1,800-point k-mesh for the non-self-consistent bands, spin-polarised): 10 min on 8 vCPUs (Intel Xeon).", "Together these used 91 vCPU-minutes."]}}